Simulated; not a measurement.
{"formula": "La6BiP2S3", "space_group": "C2/m", "property": "Bader charges", "method": {"name": "r²SCAN+rVV10, with Bader's analysis of the density", "program": "our DFT code", "known_error": "In our tests on over 100 crystals, our DFT code's and VASP's mean charges of an element differed by 0.01 e in the median, and by about 0.3 e at most, in perchlorates, where our DFT code's match a calculation with all the electrons."}, "notes": ["Sites are numbered by element in the order of the structure's list, and are given only where an element's atoms differ by 0.05 e or more.", "A Bader charge is not an oxidation state: in a salt it's usually smaller, and in an alloy it also counts how the atoms share the space.", "Our own script averages the atoms' charges, and gives any maximum of the density on a bond between two like atoms of a non-metal or metalloid to those atoms.", "Electrons between the atoms, as in an electride, count as an atom's unless the density has a maximum there.", "The values leave out spin–orbit coupling."], "values": {"mean_charges_e": {"La": 1.62, "Bi": -1.53, "P": -1.85, "S": -1.5}, "charges_of_unlike_sites_e": {"La1": 1.64, "La2": 1.64, "La3": 1.58}, "mean_basin_volumes_Å3": {"La": 23.0, "Bi": 40.8, "P": 32.7, "S": 29.9}}, "structure": {"cell": {"a": 18.623, "b": 4.285, "c": 8.584, "beta": 102.59}, "sites": [["La", "4i", 0.1686, 0, 0.5799], ["La", "4i", 0.174, 0, 0.095], ["La", "4i", 0.4972, 0, 0.729], ["Bi", "2a", 0, 0, 0], ["P", "4i", 0.3319, 0, 0.6646], ["S", "2c", 0, 0, 0.5], ["S", "4i", 0.3354, 0, 0.1672]], "relaxed_in": "r²SCAN+rVV10", "starting_structure": "a calculated one from the Alexandria database"}, "ground_state": {"method": "r²SCAN+rVV10", "program": "our DFT code", "energy_above_hull_meV_per_atom": 55, "magnetic_order": "none"}, "run_times": {"this_property": ["Our DFT code, r²SCAN+rVV10 single point with Bader charges (12 atoms, 288 k-points): 23 s on 16 vCPUs (AMD EPYC)."]}}